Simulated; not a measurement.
{"formula": "RbF·H2O", "space_group": "Pnma", "property": "large polarons", "method": {"name": "r²SCAN, by Fröhlich's model and Feynman's solution of it, from the band masses, the Born charges and the vibrations at Γ", "program": "dft", "known_error": "In our tests on six simple semiconductors and halides, the electrons' coupling lay within 20% of the value that follows from measurements in five (listed by Devreese, arXiv:cond-mat/0004497) and was half of it in CuCl (whose measured phonon we took from memory), and holes, edges of d or f bands and compounds of Pb, Bi or Po weren't tested."}, "notes": ["Masses are in electron masses, at the polar phonons' energy from each band edge, and α is the Fröhlich coupling. The model leaves out short-range forces, which can trap a carrier whatever its α.", "Here k is in the reciprocal vectors of the cell that is given.", "The remaining notes are on the crystal's structure and ground state.", "The gap in r²SCAN is typically 20 to 30% too narrow, by our tests."], "caution": "Some of these results are doubtful; see the notes after them.", "values": {"electron_frohlich_coupling": 4.88, "electron_polaron_binding_meV": 182, "electron_polaron_mass_m_e": 1.9, "hole_frohlich_coupling": 25.8, "hole_polaron_binding_meV": null, "hole_polaron_mass_m_e": null, "mean_longitudinal_polar_phonon_meV": 35}, "structure": {"cell": {"a": 7.994, "b": 4.172, "c": 8.284}, "sites": [["Rb", "4c", 0.2406, 0.25, 0.0472], ["O", "4c", 0.4942, 0.25, 0.7977], ["H", "8d", 0.0325, 0.0621, 0.7647], ["F", "4c", 0.398, 0.25, 0.3595]], "relaxed_in": "r²SCAN", "starting_structure": "a calculated one from the Materials Project"}, "ground_state": {"method": "r²SCAN", "program": "dft", "energy_above_hull_meV_per_atom": 0, "magnetic_order": "none"}, "notes_on_the_results": {"notes": ["ε∞ is 2.01 and ε₀ is 5.63, and 1/ε∞ − 1/ε₀, as a mean over directions, is 0.319. The longitudinal polar modes that screen most lie between 14 and 113 meV. One mean stands for them only roughly.", "Electrons, at Γ: the conductivity mass is 0.51, and α uses ⟨√m⟩² = 0.51. Summed over the polar modes, α is 4.88, and with a mean phonon of 35 meV the length √(ħ/2mω) is 14.7 Å. The polaron is bound by 182 meV, and its mass is 1.9.", "Holes, at a point near k = (0, 0, 0.39): the conductivity mass is 12, and α uses ⟨√m⟩² = 14, over 2 bands. Summed over the polar modes, α is 25.80, and with a mean phonon of 34 meV the length √(ħ/2mω) is 2.8 Å. The polaron is bound by 2520 meV, and its mass is 150000. The bands' mixing, which is left out, would make the polaron heavier. By direction and band, the masses run from about 9.0 to 60 or more, so one mass stands for them only roughly. The polaron's binding and mass count as no value, since so strongly coupled a carrier may well trap itself and hop, which a large polaron's model doesn't describe."]}, "run_times": {"this_property": ["r²SCAN DFPT Γ-point phonons, permittivity and Born charges with their ground state (20 atoms, 32 k-points, further k-points of its own for the field's response): 26 s on 16 vCPUs (AMD EPYC).", "r²SCAN single point with band energies, 2 runs (20 atoms, 32 k-points): 7 s (bands at 56 k-points) and 9 s (bands at 106 k-points) on 16 vCPUs (AMD EPYC).", "r²SCAN single point with band energies (20 atoms, 32 k-points, bands at 1 k-point): 9 s on 4 vCPUs (AMD EPYC).", "Together these used 12 vCPU-minutes."]}}